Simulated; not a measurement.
{"formula": "HgSe", "space_group": "F-43m", "property": "relaxed structure and ground state", "method": {"name": "B3LYP", "program": "dft", "in_general": "The crystal is relaxed with density functional theory in a plane-wave PAW code, using B3LYP, a hybrid functional that was fitted to molecules, with a fifth of exact exchange, with spin. DFT starts from a learned potential's guess (PET-MAD or PET-OMat) where that lies near the starting structure, and from the starting structure too where the guess goes far. A few collinear magnetic orders are tried wherever a moment survives, and the relaxation keeps the starting symmetry unless such an order lowers it. All this is at 0 K, for perfectly ordered crystals, without zero-point energy, spin–orbit coupling, a Hubbard U or long-range dispersion forces. Here r²SCAN relaxes each crystal first and searches its magnetic orders. B3LYP then relaxes it again on a coarser k-mesh, and its energy is corrected to the usual mesh by the change that r²SCAN shows between the two. In HSE06, where we tested it, that leaves an error of about 2 meV per atom in an insulator, and up to 20 in a metal. Where both functionals give a crystal no moments and a gap of over 0.15 eV, and r²SCAN shows that the coarser mesh displaces its structure, that is corrected in the same way."}, "notes": ["B3LYP began from r²SCAN's result, and ran on a coarser k-mesh. Its energy is corrected to the usual mesh by the change that r²SCAN shows between the two, which in a metal leaves it uncertain by 5 to 20 meV per atom."], "caution": "Some of these results are doubtful; see the notes after them.", "values": {"volume_Å3_per_atom": 31.32, "density_g_per_cm3": 7.41, "formation_energy_eV_per_atom": -0.182, "magnetic_order": "none"}, "structure": {"cell": {"a": 6.304}, "sites": [["Hg", "4a", 0, 0, 0], ["Se", "4c", 0.25, 0.25, 0.25]], "relaxed_in": "B3LYP", "starting_structure": "a measured one from the Crystallography Open Database", "before_relaxation": {"space_group": "F-43m", "cell": {"a": 6.072}, "sites": [["Hg", "4a", 0, 0, 0], ["Se", "4c", 0.25, 0.25, 0.25]]}}, "measured": ["Measured at an unlisted temperature: a = 6.084 Å (Earley, American Mineralogist 35, 337, 1950; COD 9000047). The relaxed volume is 11.2% larger.", "The calculation began from the structure of COD 1538962 (Inorganic Materials (USSR) 25, 198, 1989)."], "notes_on_the_results": {"notes": ["Relaxed HgSe: space group F-43m, 2 atoms in the primitive cell, 31.32 Å³ per atom, 7.41 g/cm³", "Neighbours: Hg has 4 Se at 2.73 Å [HgSe₄ tetrahedron]. Se has 4 Hg at 2.73 Å.", "Formation energy: −0.182 eV per atom, from solid Hg (space group R-3m) and trigonal Se (space group P3_121).", "Magnetism: no moments. No lower state with moments came from a search in r²SCAN.", "r²SCAN had relaxed the crystal to 29.55 Å³ per atom.", "Band gap (B3LYP): not settled. The run ends with no gap, but an unscreened hybrid keeps a slight overlap of bands that its start had, so a gap of a few tenths of an eV isn't ruled out."]}, "run_times": {"this_calculation": ["r²SCAN single point, 6 runs (2 atoms): from 2 s (9×9×9 k-mesh) to 12 s (1,024 k-points, spin-polarised, light settings) on 4 vCPUs (Intel Xeon), summing to 32 s.", "r²SCAN relaxation, 2 runs (2 atoms): 24 s (15×15×15 k-mesh, 3 steps) and 27 s (12×12×12 k-mesh, 4 steps) on 4 vCPUs (Intel Xeon).", "B3LYP relaxation (2 atoms, 9×9×9 k-mesh, 5 steps): 6.0 min on 16 vCPUs (Intel Xeon).", "Together these used 1.7 vCPU-hours."]}}